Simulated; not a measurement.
{"formula": "Sr8Au3In4N5", "space_group": "Immm", "property": "plasma frequency and Fermi velocity", "method": {"name": "r²SCAN", "program": "The DFT code and BoltzTraP2 26.3.1", "known_error": "In our tests on 28 metals, its plasma frequencies missed the measured ones by 13% in the median and were mostly too high, most of all in the magnets Fe and FeSn, at 1.7 and 2.6 times the measured."}, "notes": ["BoltzTraP2 interpolated the bands from 4246 irreducible k-points. The sums over the Fermi surface are at 300 K, without spin–orbit coupling. The plasma frequency is Drude's, unscreened. All electrons are taken to have one mean free path λ, which isn't calculated. Correlations that make electrons heavier are left out."], "caution": "Some of these results are doubtful; see the notes after them.", "structure": {"cell": {"a": 3.939, "b": 12.773, "c": 18.866}, "sites": [["Sr", "8l", 0, 0.3443, 0.4021], ["Sr", "8l", 0, 0.3511, 0.2117], ["Au", "2a", 0, 0, 0], ["Au", "4i", 0, 0, 0.1905], ["In", "4g", 0, 0.3544, 0], ["In", "4i", 0, 0, 0.417], ["N", "2b", 0, 0.5, 0.5], ["N", "8l", 0, 0.1628, 0.1929]], "relaxed_in": "r²SCAN", "starting_structure": "a calculated one from the Open Quantum Materials Database"}, "values": {"plasma_frequency_eV": 2.32, "rms_fermi_velocity_1e5_m_per_s": 4.86, "resistivity_times_mean_free_path_1e-16_ohm_m2": 57.9, "lowest_plasma_frequency_eV": 0.47, "highest_plasma_frequency_eV": 3.92, "resistivity_times_mean_free_path_along_best_axis_1e-16_ohm_m2": 22.4, "resistivity_times_mean_free_path_along_worst_axis_1e-16_ohm_m2": 504}, "ground_state": {"method": "r²SCAN", "program": "dft", "energy_above_hull_meV_per_atom": 69, "magnetic_order": "none"}, "notes_on_the_results": {"notes": ["The plasma frequency is 3.92 eV along a, 0.73 along b and 0.47 along c, with a root mean square of 2.32. On their own k-mesh, these sums have 0.21 states per eV and atom at the Fermi level.", "The resistivity times λ is 22.4 × 10⁻¹⁶ Ω m² along a, 190 along b and 504 along c, with a harmonic mean of 57.9.", "Its free electrons move almost only along one direction. Such a metal often opens a gap by a Peierls distortion, which needs a larger cell or less symmetry than the relaxation allows."]}, "run_times": {"this_property": ["r²SCAN single point with band energies, 14 runs (20 atoms, 144 k-points): from 41 s (bands at 39 k-points) to 4.5 min (bands at 1,416 k-points) on 16 vCPUs, summing to 30 min.", "BoltzTraP2, band interpolation and Boltzmann transport, 5 runs (20 atoms, 5 bands): from 3 s (39 irreducible k-points) to 11 s (1,483 irreducible k-points) on 4 vCPUs (Intel Xeon), summing to 26 s.", "BoltzTraP2, band interpolation and Boltzmann transport (20 atoms, 5 bands, 4,246 irreducible k-points): 70 s on 32 vCPUs (AMD EPYC).", "Together these used 8.7 vCPU-hours."]}}